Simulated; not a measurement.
{"formula": "Ca2InGaO5", "space_group": "Cmc2_1", "property": "electric field gradients and quadrupole couplings", "method": {"name": "r²SCAN", "program": "dft", "known_error": "In our tests on 74 crystals, 83 quadrupole couplings of various elements lay typically 10% from the measured ones, and within 25% four times in five, though small ones can be far off."}, "notes": ["The gradients are for atoms at rest. Vzz is the tensor's principal value of largest size. A coupling is the size of eQVzz/h, for the isotope's tabulated quadrupole moment Q (Stone, IAEA, INDC(NDS)-0833, 2021). A site's number counts its element's sites in the structure's order.", "Spin–orbit coupling is left out, which can move the gradients at and beside In. In our tests it moved some heavy elements' by next to nothing, and Bi's in Bi₂Se₃ by over half.", "The remaining notes are on the crystal's structure and ground state.", "The gap in r²SCAN is typically 20 to 30% too narrow, by our tests."], "caution": "Some of these results are doubtful; see the notes after them.", "structure": {"cell": {"a": 3.217, "b": 13.445, "c": 10.706}, "sites": [["Ca", "4a", 0, 0.1251, 0], ["Ca", "4a", 0, 0.1277, 0.4817], ["In", "4a", 0, 0.2356, 0.7271], ["Ga", "4a", 0, 0.4961, 0.2514], ["O", "4a", 0, 0.067, 0.7052], ["O", "4a", 0, 0.2738, 0.3634], ["O", "4a", 0, 0.284, 0.0894], ["O", "4a", 0, 0.3869, 0.664], ["O", "4a", 0, 0.4917, 0.9232]], "relaxed_in": "r²SCAN", "starting_structure": "a calculated one from the Alexandria database"}, "values": {"sites": {"Ca1": {"Vzz_1e21_V_per_m2": -1.92, "asymmetry": 0.55, "isotope": "43Ca", "quadrupole_coupling_size_MHz": 1.9, "highest_NQR_line_MHz": 0.394}, "Ca2": {"Vzz_1e21_V_per_m2": 3.61, "asymmetry": 0.7, "isotope": "43Ca", "quadrupole_coupling_size_MHz": 3.56, "highest_NQR_line_MHz": 0.724}, "In": {"Vzz_1e21_V_per_m2": 5.88, "asymmetry": 0.53, "isotope": "115In", "quadrupole_coupling_size_MHz": 110, "highest_NQR_line_MHz": 17.9}, "Ga": {"Vzz_1e21_V_per_m2": -4.71, "asymmetry": 0.75, "Vzz_axis": "at 32° to its shortest bond (to O)", "isotope": "69Ga", "quadrupole_coupling_size_MHz": 19.5, "highest_NQR_line_MHz": 10.6}, "O1": {"Vzz_1e21_V_per_m2": 5.94, "asymmetry": 0.84, "isotope": "17O", "quadrupole_coupling_size_MHz": 3.68, "highest_NQR_line_MHz": 0.998}, "O2": {"Vzz_1e21_V_per_m2": -4.99, "asymmetry": 0.77, "isotope": "17O", "quadrupole_coupling_size_MHz": 3.09, "highest_NQR_line_MHz": 0.847}, "O3": {"Vzz_1e21_V_per_m2": -4.63, "asymmetry": 0.41, "isotope": "17O", "quadrupole_coupling_size_MHz": 2.87, "highest_NQR_line_MHz": 0.834}, "O4": {"Vzz_1e21_V_per_m2": -6.2, "asymmetry": 0.99, "isotope": "17O", "quadrupole_coupling_size_MHz": 3.84, "highest_NQR_line_MHz": 1.02}, "O5": {"Vzz_1e21_V_per_m2": 6.1, "asymmetry": 0.2, "isotope": "17O", "quadrupole_coupling_size_MHz": 3.78, "highest_NQR_line_MHz": 1.12}}}, "ground_state": {"method": "r²SCAN", "program": "dft", "energy_above_hull_meV_per_atom": 13, "magnetic_order": "none"}, "notes_on_the_results": {"notes": ["By Löwdin's projections, Ga's p orbital along the axis of Vzz holds 0.46 electrons, and the two across it 0.43 each on average. These counts move charge from anions to cations, so they compare only between sites with like neighbours, and to about 0.03 electron. In our tests an imbalance of under 0.2 electron followed the gradient poorly.", "Where the asymmetry is near 1, Vzz's sign and axis say little."]}, "run_times": {"this_property": ["r²SCAN single point with electric field gradients (18 atoms, 180 k-points): 24 s on 4 vCPUs (AMD EPYC).", "r²SCAN single point (18 atoms, 180 k-points): 39 s on 4 vCPUs (AMD EPYC).", "Together these used 4.2 vCPU-minutes."]}}